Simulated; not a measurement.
{"material": "amorphous SiO₂/largely crystalline HfO₂ with an oxide layer of 75% Li and 25% V", "family": "dipole layers between amorphous silica and largely crystalline hafnia", "design": {"dopant": "V", "codopant": "Li", "share": 75}, "added_cations_1e14_per_cm2": {"Li": 5.44, "V": 1.81}, "method": "Learned potentials made this structure. NEP89 quenched the two films, and PET-MAD relaxed them, and then, with every mass set to 25 u, melted the middle of the stack at 5000 K, held it at 3200 K for 4.5 ps, cooled it to 1400 K in 9 ps and then to 100 K, and relaxed it. r²SCAN at 500 eV (PAW, Γ point, dipole correction) then relaxed it for up to 12 steps, towards 0.12 eV/Å. Atoms tagged 0 stayed where the potentials put them, and those tagged 2 moved as one body. The undoped stacks' and crystalline oxides' values were calculated beforehand in the DFT code, with the same PAW files. A threshold shift is the vacuum step of a blank, which is the same stack with a layer of HfO₂, less this stack's.", "check_against_measurements": "This method missed its check: for six elements, differences between mean shifts were 0.32 V off, where 0.25 was allowed and predicting no change gives 0.44. That supports a large change's direction, and not its size. The other quantities are unchecked. No measured shift was compared for Li. No measured shift was compared for V.", "limits": "There is no silicon channel, gate metal or fixed charge, and the layer was put at the interface by hand. The potentials have no explicit long-range electrostatics. PET-MAD's energies favour large dipoles more than r²SCAN's do, so it probably exaggerates differences between layers. The slab's free faces can set its gap. The melt's height is fixed by an assumed volume for each oxide, which the added thickness mostly repeats.", "note": "This is one small glass. Its step scatters from glass to glass by 0.6 to 1.2 V, depending on the layer, so only the mean of many is a prediction. A state's shares are as the DFT code divides it among the atoms, and another division would give other shares.", "zero_of_the_shifts": "The blank only adds HfO₂ to HfO₂, which should shift nothing, yet its vacuum step lies 0.26 ± 0.05 V from that of the stack with no layer, for an unknown cause. So the zero of these shifts is unsure by about that much, and those from the blank were mostly more negative than the measured ones.", "threshold_shift_of_all_cells_V": {"mean": -0.813, "standard_error": 0.087, "cells": 126, "mean_from_the_stack_with_no_layer": -0.547}, "r2SCAN": {"vacuum_step_hafnia_less_silica_eV": -0.346, "slab_gap_eV": 2.564, "highest_filled_state_shares": {"Si": 0.05, "O": 0.93, "Hf": 0.0, "Li": 0.02, "V": 0.0}, "lowest_empty_state_shares": {"Si": 0.0, "O": 0.27, "Hf": 0.03, "Li": 0.01, "V": 0.69}, "threshold_shift_V": -0.05, "largest_force_left_eV_per_angstrom": 0.538, "dopants": {"Li": {"effective_coordination_number": 3.35, "oxygen_bond_angstrom": 1.989, "share_of_its_oxygens_on_Si": 0.56, "share_of_its_oxygens_on_Hf": 0.61}, "V": {"effective_coordination_number": 3.73, "oxygen_bond_angstrom": 1.71, "share_of_its_oxygens_on_Si": 0.12, "share_of_its_oxygens_on_Hf": 0.88}}, "Si_O_Si_bridges": 42, "oxygens_on_one_Si": 12, "O_O_bonds": 0}, "structure_from_the_learned_potentials": {"cell_angstrom": [10.5, 10.5, 29.0], "elements": "Si O O Si Si Si Si O O Si Si O Si O O O O O O Si O O Si O O O O Si O Si O Si O O O O O O Si O O O Si O Si O Si Si O Si O Si Si O O Si O O O O O O O Si O Si O O O O O O O O O O Hf O O O O O O Hf Hf O Hf Hf Hf Hf O Hf O O Hf Hf Hf O O O O O O Hf Hf O O O O O O O Hf O O Hf O O O O O Hf O Hf O O O O O O O Hf O Hf O Hf Hf O O O Hf O Hf Hf Li V Li Li V O Li O O O O Li O O O Li", "tags": "1110011111001010100011011001101010001010101110000111001010011011011101011112112112111111121112112111212211211121221112212111221212211211211122111111111111111111", "positions_angstrom": [[9.985, 1.922, 15.52], [3.937, 4.318, 10.652], [2.194, 8.345, 12.287], [3.596, 3.694, 6.554], [5.059, 10.08, 8.374], [7.541, 4.752, 12.521], [0.832, 4.809, 13.076], [8.736, 1.003, 11.656], [0.523, 2.145, 10.928], [1.961, 9.9, 12.669], [6.963, 6.134, 8.141], [6.933, 4.547, 8.432], [10.215, 0.755, 11.058], [4.485, 0.013, 5.163], [4.478, 1.402, 17.394], [4.47, 0.942, 7.678], [2.984, 0.399, 11.912], [0.477, 1.61, 7.821], [4.698, 9.013, 7.226], [1.615, 8.083, 7.013], [1.571, 3.529, 13.725], [9.902, 6.14, 9.348], [4.222, 6.594, 6.507], [9.077, 3.684, 10.02], [7.876, 3.205, 12.818], [10.227, 4.294, 7.163], [6.672, 10.283, 8.54], [3.011, 7.151, 13.02], [8.756, 5.764, 16.394], [5.058, 1.201, 6.16], [9.8, 1.853, 13.928], [3.952, 9.093, 5.762], [10.055, 0.026, 9.646], [4.401, 7.62, 5.226], [2.312, 8.982, 5.803], [0.42, 6.954, 6.94], [9.992, 5.521, 18.776], [8.428, 6.353, 7.439], [4.534, 3.23, 9.604], [5.656, 6.439, 7.249], [0.458, 10.249, 12.125], [4.059, 3.789, 8.101], [4.302, 0.473, 10.907], [3.889, 1.828, 10.092], [7.568, 3.386, 9.342], [4.502, 2.638, 5.71], [7.608, 0.792, 7.641], [0.862, 3.185, 7.638], [8.03, 2.126, 8.513], [8.692, 6.787, 10.364], [9.47, 0.538, 16.244], [0.238, 3.638, 10.317], [9.959, 5.845, 7.679], [2.048, 3.235, 6.538], [9.059, 7.896, 14.142], [10.395, 0.1, 8.074], [7.21, 6.878, 9.564], [1.39, 3.783, 9.064], [3.802, 5.15, 5.905], [4.293, 9.786, 9.747], [5.646, 0.314, 11.69], [8.996, 0.065, 7.212], [4.114, 4.328, 13.394], [4.544, 4.979, 11.996], [0.916, 9.347, 7.813], [8.36, 1.65, 13.125], [6.13, 2.934, 9.986], [4.057, 6.536, 11.977], [6.688, 1.162, 6.325], [0.665, 4.676, 11.479], [2.917, 7.122, 7.421], [8.911, 8.223, 10.971], [4.033, 10.491, 19.901], [1.36, 3.71, 19.258], [9.051, 7.574, 20.03], [6.742, 0.351, 23.837], [2.946, 4.233, 15.115], [10.046, 5.343, 13.854], [8.672, 6.127, 22.196], [1.134, 5.218, 16.096], [4.055, 2.738, 19.65], [9.936, 4.087, 21.455], [1.922, 6.017, 13.509], [7.804, 2.137, 17.562], [10.335, 6.667, 15.376], [6.648, 8.316, 12.858], [3.001, 8.997, 15.655], [5.061, 7.065, 19.146], [0.199, 2.327, 20.332], [5.27, 5.927, 22.706], [9.531, 2.605, 18.68], [5.564, 2.455, 21.001], [4.065, 8.446, 17.704], [3.583, 9.519, 22.664], [5.966, 10.465, 19.035], [10.344, 5.971, 20.852], [7.609, 7.705, 21.49], [6.422, 2.125, 15.729], [4.733, 4.907, 16.083], [7.257, 5.514, 13.986], [6.654, 4.929, 23.68], [9.371, 8.14, 16.941], [0.374, 7.628, 21.96], [5.502, 9.97, 22.646], [4.619, 3.613, 17.886], [6.446, 8.591, 19.694], [7.416, 2.794, 21.747], [6.065, 6.332, 20.852], [6.703, 3.911, 17.498], [3.454, 7.843, 20.222], [1.994, 2.59, 21.581], [0.895, 8.583, 19.107], [2.746, 0.662, 21.409], [6.068, 7.998, 22.817], [6.622, 7.481, 15.442], [8.592, 6.829, 18.155], [4.134, 5.248, 19.031], [6.388, 0.383, 21.029], [4.628, 4.214, 21.683], [7.088, 0.203, 17.444], [3.516, 6.659, 23.208], [2.874, 4.156, 20.595], [1.23, 8.049, 15.835], [10.446, 9.703, 17.499], [8.551, 9.385, 22.108], [9.895, 0.919, 21.552], [2.002, 10.201, 17.157], [8.907, 2.514, 23.786], [7.504, 0.585, 13.909], [1.843, 5.753, 21.174], [4.463, 1.405, 22.233], [0.45, 3.896, 17.469], [0.898, 2.278, 16.205], [8.184, 1.043, 22.667], [4.825, 10.193, 15.217], [10.198, 9.444, 20.771], [8.308, 4.17, 22.881], [6.607, 6.499, 17.867], [1.476, 0.766, 19.7], [6.494, 2.007, 19.175], [2.466, 7.786, 21.964], [1.461, 9.717, 21.713], [6.684, 5.391, 16.076], [2.696, 9.378, 18.887], [5.982, 10.18, 13.355], [4.945, 1.326, 15.719], [7.715, 10.322, 15.612], [2.799, 2.176, 13.082], [7.407, 7.399, 13.962], [3.693, 7.636, 14.39], [7.142, 9.426, 11.04], [9.404, 10.223, 19.052], [2.138, 10.149, 14.239], [8.496, 5.717, 11.641], [2.791, 3.559, 17.084], [9.597, 8.817, 12.503], [3.694, 2.249, 14.95], [9.094, 3.121, 16.205], [6.133, 4.909, 11.782], [2.462, 1.604, 16.941]]}, "structure_after_r2SCAN": {"cell_angstrom": [10.5, 10.5, 29.0], "elements": "Si O O Si Si Si Si O O Si Si O Si O O O O O O Si O O Si O O O O Si O Si O Si O O O O O O Si O O O Si O Si O Si Si O Si O Si Si O O Si O O O O O O O Si O Si O O O O O O O O O O Hf O O O O O O Hf Hf O Hf Hf Hf Hf O Hf O O Hf Hf Hf O O O O O O Hf Hf O O O O O O O Hf O O Hf O O O O O Hf O Hf O O O O O O O Hf O Hf O Hf Hf O O O Hf O Hf Hf Li V Li Li V O Li O O O O Li O O O Li", "tags": "1110011111001010100011011001101010001010101110000111001010011011011101011112112112111111121112112111212211211121221112212111221212211211211122111111111111111111", "positions_angstrom": [[9.907, 2.329, 15.509], [3.993, 4.415, 10.611], [2.064, 8.443, 12.332], [3.596, 3.694, 6.554], [5.059, 10.08, 8.374], [7.562, 4.966, 12.516], [0.911, 4.88, 13.074], [8.708, 1.061, 11.75], [0.478, 2.226, 10.961], [1.974, 10.045, 12.691], [6.963, 6.134, 8.141], [6.933, 4.547, 8.432], [10.177, 0.836, 11.081], [4.485, 0.013, 5.163], [4.293, 1.232, 17.419], [4.47, 0.942, 7.678], [3.075, 0.426, 11.926], [0.477, 1.61, 7.821], [4.698, 9.013, 7.226], [1.615, 8.083, 7.013], [1.655, 3.642, 13.766], [9.927, 6.135, 9.332], [4.222, 6.594, 6.507], [9.074, 3.735, 10.024], [7.917, 3.418, 12.743], [10.227, 4.294, 7.163], [6.672, 10.283, 8.54], [3.025, 7.308, 13.013], [9.054, 6.098, 16.453], [5.058, 1.201, 6.16], [9.794, 2.069, 13.93], [3.952, 9.093, 5.762], [10.03, 0.116, 9.655], [4.401, 7.62, 5.226], [2.312, 8.982, 5.803], [0.42, 6.954, 6.94], [9.912, 6.058, 18.776], [8.428, 6.353, 7.439], [4.559, 3.28, 9.607], [5.656, 6.439, 7.249], [0.486, 10.361, 12.104], [4.059, 3.789, 8.101], [4.351, 0.53, 10.892], [3.898, 1.892, 10.107], [7.581, 3.396, 9.347], [4.502, 2.638, 5.71], [7.608, 0.792, 7.641], [0.862, 3.185, 7.638], [8.03, 2.126, 8.513], [8.725, 6.87, 10.296], [9.195, 1.066, 16.323], [0.24, 3.707, 10.321], [9.959, 5.845, 7.679], [2.048, 3.235, 6.538], [9.401, 8.046, 13.918], [10.395, 0.1, 8.074], [7.226, 6.898, 9.546], [1.39, 3.783, 9.064], [3.802, 5.15, 5.905], [4.295, 9.825, 9.753], [5.727, 0.427, 11.631], [8.996, 0.065, 7.212], [4.125, 4.371, 13.324], [4.554, 5.101, 11.963], [0.916, 9.347, 7.813], [8.335, 1.882, 13.153], [6.15, 2.978, 10.024], [3.989, 6.634, 11.928], [6.688, 1.162, 6.325], [0.722, 4.741, 11.474], [2.917, 7.122, 7.421], [9.052, 8.316, 10.812], [3.848, 10.833, 19.872], [1.216, 4.159, 19.041], [8.904, 8.067, 19.921], [6.598, 0.809, 23.719], [3.021, 4.406, 15.156], [10.122, 5.416, 13.84], [8.528, 6.586, 22.079], [1.221, 5.34, 16.111], [3.929, 3.113, 19.554], [9.792, 4.545, 21.337], [1.962, 6.152, 13.545], [7.736, 2.443, 17.462], [10.566, 6.856, 15.236], [6.922, 8.646, 12.812], [3.086, 9.204, 15.619], [5.016, 7.431, 19.026], [0.084, 2.807, 20.246], [5.125, 6.386, 22.588], [9.322, 3.088, 18.638], [5.404, 2.93, 20.925], [4.023, 8.793, 17.63], [3.438, 9.977, 22.547], [5.738, 10.873, 18.918], [10.204, 6.439, 20.794], [7.464, 8.164, 21.372], [6.027, 2.751, 16.112], [4.856, 5.311, 15.967], [7.358, 5.764, 13.971], [6.51, 5.387, 23.562], [9.5, 8.706, 16.794], [0.23, 8.087, 21.843], [5.358, 10.428, 22.528], [4.844, 3.886, 17.84], [6.266, 9.033, 19.632], [7.272, 3.252, 21.629], [5.955, 6.75, 20.748], [6.919, 4.461, 17.585], [3.348, 8.188, 20.103], [1.85, 3.049, 21.463], [0.73, 9.052, 19.057], [2.602, 1.121, 21.291], [5.923, 8.456, 22.699], [7.065, 7.851, 15.352], [8.638, 7.435, 18.001], [4.163, 5.587, 18.869], [6.243, 0.841, 20.911], [4.484, 4.673, 21.565], [6.887, 0.534, 17.334], [3.371, 7.117, 23.09], [2.738, 4.622, 20.35], [1.537, 8.015, 15.746], [10.346, 10.321, 17.537], [8.406, 9.843, 21.99], [9.75, 1.377, 21.434], [1.876, 10.432, 17.032], [8.762, 2.973, 23.668], [7.323, 1.068, 14.062], [1.698, 6.212, 21.056], [4.318, 1.863, 22.115], [-0.058, 4.476, 17.424], [0.719, 2.658, 16.378], [8.04, 1.502, 22.549], [4.934, 10.385, 15.134], [10.044, 9.902, 20.703], [8.164, 4.628, 22.764], [6.657, 7.032, 17.748], [1.303, 1.211, 19.537], [6.258, 2.463, 18.972], [2.321, 8.244, 21.846], [1.316, 10.176, 21.595], [6.759, 5.75, 16.066], [2.585, 9.713, 18.792], [5.985, 10.408, 13.37], [4.858, 1.462, 15.8], [7.631, 10.479, 15.622], [3.053, 2.517, 13.013], [7.716, 7.65, 13.817], [3.819, 7.915, 14.26], [7.327, 9.791, 11.143], [9.183, 10.718, 19.025], [2.126, 10.307, 14.25], [8.546, 5.89, 11.633], [3.148, 3.643, 16.948], [10.231, 8.521, 12.142], [3.678, 2.284, 14.9], [8.904, 3.536, 16.028], [6.15, 5.129, 11.79], [2.315, 1.932, 17.071]]}, "run_times": ["melt and quench of 2 cells with the learned potential PET-MAD, 64 runs (160 atoms): 2,052 to 5,844 s each on 4 vCPUs (AMD EPYC, Intel Xeon).", "r²SCAN relaxation, 127 runs (160 atoms): 99 to 671 s each on 16 vCPUs (AMD EPYC, Intel Xeon).", "HSE06 single point, 4 runs (160 atoms): 463 to 882 s each on 16 vCPUs (AMD EPYC, Intel Xeon)."]}